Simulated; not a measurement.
{"step": "CH3OH* → CH2OH* + H*", "covered_by": "CO*, 10 in the cell, or 9.0 a nm²", "face": "Mo(321)", "about": "Part of a network of reactions for the thermal atomic layer deposition of Mo on itself. The slab was cut from the crystal at rev-vdW-DF2's lattice (a = 3.149 Å), and is 8.2 Å thick, with its lowest 45% of atoms held. It has narrow (110) terraces, between close-packed steps. In rev-vdW-DF2's tests of this slab with Cl, CO and an adatom, a finer k-mesh than the energies' moved an energy of adsorption by up to 0.02 eV (0.9%), a wider cell (where the site was the same) by 0.010 eV (0.5%), and more held layers by 0.007 eV (0.4%), where the percentages are of those energies' mean size.", "method": "Plane-wave PAW DFT in our DFT code. rev-vdW-DF2 made the structures and vibrations, from starts that learned potentials proposed, and r²SCAN+rVV10, optB88-vdW and RPBE are single points on those structures. optB88-vdW is close kin to rev-vdW-DF2, so their agreement shows little. RPBE has no dispersion, so it binds large fragments too weakly, to the slab and to each other. A star marks what is adsorbed. Energies are electronic, with no zero-point energy unless they say so. PET-MAD ran with D3 dispersion. The slab is Mo66, with its lowest 30 atoms held, in a cell of 1.11 nm² by 25 Å, with a dipole correction. Its k-mesh is 2×2 shifted for structures and 3×3 for energies, which are extrapolated from a Gaussian smearing of 0.2 eV. Each energy had a search for lower electronic states. rev-vdW-DF2's also tested for a magnet, and the other methods have spin only where it found one. In a bond or a structure the slab's atoms are marked (s) and the layer's (l), and z is from the slab's highest atom under the layer alone. Atoms count as bonded within 1.22 times the sum of their covalent radii plus 0.1 Å, and hollows of different stacking aren't told apart. Wavenumbers are with the slab held still, so by the reduced mass the stretch of a bond to one of its atoms is too low, by up to about half where that atom is much the lighter. The layer is held still too, so the stretch of a heavy atom's bond to one of its light atoms can be several times too low. The layer's copies are spectators, and whatever the equation names is added to them. Every structure has that same count, which stay whole on the slab but are arranged anew, and its energy is taken against the layer alone, as its own search arranged it, which needn't be the lowest way. What is added can squeeze the spectators into the rest of a small cell, which can cost more than on a wide face at this coverage. Only a metal atom that is added, bare or in a complex, may bond to spectators, and not if one of its ligands is their like. Any other bond to one counts as another species, and so as another step. Whether such a layer would form, or last at a process's temperature, isn't tested here. Each reactant and product is at its lowest found, in a cell of its own with the whole layer.", "the_layer_alone_in_rev-vdW-DF2": {"copies_by_their_bonds": {"C to 4 Mo; O to 1 Mo": 3, "C to 3 Mo; O to 2 Mo": 2, "C to 1 Mo": 2, "C to 2 Mo; O to 1 Mo": 1, "C to 3 Mo": 1, "C to 3 Mo; O to 1 Mo": 1}}, "search": "The learned potential PET-MAD began 18 scans and 40 guesses with the bonds half made, tried tops in 64 further arrangements of the spectators, and refined the lowest. DFT tried 3 of its lowest paths, and a lower one may exist. Moves between sites, of the spectators too, are taken to be faster than the step.", "known_errors": ["Against 15 barriers of small molecules on Ru, Rh, Ir and NiAl, derived from measurements (three are those of functionals that match molecular beams, one of them RPBE), the mean absolute error was 0.41 eV (46% of the mean size) in rev-vdW-DF2, 0.50 (55%) in r²SCAN+rVV10, 0.35 (39%) in optB88-vdW and 0.16 (18%) in RPBE. On average rev-vdW-DF2 put the 7 from the gas 0.56 eV (77%) too low, the 5 splittings on the surface 0.29 eV (31%) too low and the 3 recombinations 0.28 eV (22%) too high. In rev-vdW-DF2, 29 differences between them of over 0.2 eV (0.87 on average) were 58% off, and 86% had the right sign. So rev-vdW-DF2 missed our pass mark (0.2 eV and 25%, with differences under 50% off and 85% right in sign). RPBE met it. Trends between faces are barely tested. No measured case had a halogen, a precursor or a large ligand, or was on Mo or a silicide.", "That check is of clean faces. Among spectators only two values were checked, water's binding among O on Ru and CO's barrier to burning among O on Rh (with 0.44 of a layer, against the measured 0.5), and the mean absolute error was 0.18 eV (20% of the mean size) in rev-vdW-DF2, 0.33 (37%) in r²SCAN+rVV10, 0.18 (21%) in optB88-vdW and 0.27 (30%) in RPBE. These are too few for a pass.", "A lower arrangement may exist. A fragment that is no step's reactant has seldom had such a start.", "Of 161 random states and tops on covered faces, a search twice as long from another seed found one lower by over 0.1 eV for 29 (18%), by 1.12 eV at most, and only a higher one for 25. It found one for 1 of the 2 that had none.", "In 14 random cases with no spin in the narrower cells, VASP's r²SCAN+rVV10 gave the saddles' heights over their two ends within 0.008 eV of this program's on average (1.0% of their mean size), and 0.04 eV at worst."], "outcome": "The top is a saddle that was converged on DFT's forces, with a negative curvature along its mode. DFT relaxations from its two sides gave the structures before and after it. Those could stop at 0.05 eV/Å, so either may be a shelf and no true minimum.", "top_above_the_reactants_eV": {"covered": {"rev-vdW-DF2": 1.19, "r²SCAN+rVV10": 1.23, "optB88-vdW": 1.48, "RPBE": 1.82, "range": "0.63 eV, 44% of their mean size (0.29 eV without RPBE)"}, "clean": {"rev-vdW-DF2": 0.67, "r²SCAN+rVV10": 0.69, "optB88-vdW": 0.75, "RPBE": 0.83}}, "top_above_the_free_molecule_eV": {"covered": {"rev-vdW-DF2": 0.0, "r²SCAN+rVV10": 0.06, "optB88-vdW": 0.25, "RPBE": 1.55, "range": "1.55 eV, 333% of their mean size (0.25 eV without RPBE)", "signs": "too near zero to tell"}, "clean": {"rev-vdW-DF2": -0.37, "r²SCAN+rVV10": -0.5, "optB88-vdW": -0.3, "RPBE": 0.38}}, "top_above_the_products_eV": {"covered": {"rev-vdW-DF2": 0.98, "r²SCAN+rVV10": 1.06, "optB88-vdW": 1.08, "RPBE": 1.19, "range": "0.21 eV, 19% of their mean size (0.10 eV without RPBE)"}, "clean": {"rev-vdW-DF2": 1.27, "r²SCAN+rVV10": 1.43, "optB88-vdW": 1.32, "RPBE": 1.37}}, "reaction_energy_eV": {"covered": {"rev-vdW-DF2": 0.21, "r²SCAN+rVV10": 0.17, "optB88-vdW": 0.39, "RPBE": 0.63, "range": "0.46 eV, 131% of their mean size (0.22 eV without RPBE)", "signs": "agree"}, "clean": {"rev-vdW-DF2": -0.6, "r²SCAN+rVV10": -0.74, "optB88-vdW": -0.57, "RPBE": -0.54}}, "rise_of_the_top_from_the_clean_face_eV": {"r²SCAN+rVV10": 0.56, "optB88-vdW": 0.55, "RPBE": 1.17, "signs": "agree"}, "rates": {"about": "By transition-state theory, at kT/h over the highest in free energy of the top and the two sides, with no tunnelling, diffusion or count of equivalent paths. Where two fragments meet, a constant is per site, and is to be multiplied by both coverages. The adsorbate's atoms vibrate harmonically on a rigid slab, with imaginary modes and those under 50 cm⁻¹ raised to that, which understates the entropy of what is loosely bound. They leave out the layer's own vibrations and the entropy of its arrangements.", "°C": [200, 300, 400], "forward": {"rev-vdW-DF2_zero_point_change_to_the_top_eV": -0.15, "rev-vdW-DF2_prefactor_over_the_top_at_300_°C_per_s": "1.0e+12", "log10_rate_constant_per_s": {"rev-vdW-DF2": [0.9, 2.9, 4.3], "r²SCAN+rVV10": [0.5, 2.5, 4.0], "optB88-vdW": [-2.1, 0.4, 2.1], "RPBE": [-5.8, -2.7, -0.5], "range": [6.7, 5.6, 4.8], "range_without_RPBE": [3.0, 2.5, 2.2]}}, "backward": {"rev-vdW-DF2_zero_point_change_to_the_top_eV": -0.01, "rev-vdW-DF2_prefactor_over_the_top_at_300_°C_per_s": "1.2e+13", "log10_rate_constant_per_s": {"rev-vdW-DF2": [2.7, 4.5, 5.8], "r²SCAN+rVV10": [1.8, 3.8, 5.2], "optB88-vdW": [1.6, 3.6, 5.1], "RPBE": [0.4, 2.7, 4.2], "range": [2.3, 1.8, 1.6], "range_without_RPBE": [1.1, 0.9, 0.7]}}, "from_the_gas": {"about": "Of an ideal gas that is trapped at every collision, and then either leaves or takes this step, on 15 sites a nm². It assumes a free way to where the path begins, which may be a ready hole in the layer, so the real chance may be orders of magnitude lower.", "collisions_per_site_and_s_at_10_Pa": [14000.0, 13000.0, 12000.0], "log10_chance_per_collision_if_the_way_in_is_free": {"rev-vdW-DF2": [-4.2, -4.2, -4.2], "r²SCAN+rVV10": [-4.7, -4.7, -4.6], "optB88-vdW": [-6.8, -6.4, -6.1], "RPBE": [-20.7, -17.9, -15.8], "range": [16.5, 13.7, 11.6], "range_without_RPBE": [2.6, 2.2, 1.9]}}}, "in_rev-vdW-DF2": {"apart": {"CH3OH*": "O to 1 Mo", "CH2OH*": "C to 3 Mo; O to 1 Mo", "H*": "H to 3 Mo"}, "along_the_path": {"before": {"eV_against_the_top_on_the_structures_mesh": -1.19, "parting_C1–H4_Å": 1.09, "bonded": "O to 1 Mo"}, "top": {"eV_against_the_top_on_the_structures_mesh": 0.0, "parting_C1–H4_Å": 1.64, "bonded": "C to 1 Mo; H to 1 Mo; O to 1 Mo"}, "after": {"eV_against_the_top_on_the_structures_mesh": -0.61, "parting_C1–H4_Å": 2.62, "bonded": "C to 1 Mo; H to 3 Mo; O to 1 Mo"}}, "at_the_top": {"bonds_to_the_slab_Å": {"C1–Mo(s)": [2.25], "H4–Mo(s)": [1.8], "O5–Mo(s)": [2.2]}, "own_bonds_Å": {"C1–H2": 1.09, "C1–H3": 1.09, "C1–O5": 1.42, "O5–H6": 1.02}, "bader_charge_e": -0.08, "bader_charges_e": {"C1": 0.28, "H2": 0.09, "H3": 0.11, "H4": -0.11, "O5": -1.06, "H6": 0.62}, "work_function_eV": {"the_layer_alone": 5.98, "with_it": 5.54}, "wavenumbers_cm-1": "1004i 141 209 245 314 483 520 855 950 985 1127 1144 1376 1427 1683 2756 3024 3121", "to_the_nearest_spectators_Å": ["H6–O(l) 1.62", "H2–O(l) 2.25", "H3–O(l) 2.30"], "structure_Å": "C1 0.00 0.00 2.04; H2 -0.91 0.36 2.52; H3 0.56 -0.74 2.61; H4 -0.71 -1.05 0.99; O5 0.86 1.03 1.59; H6 0.37 1.92 1.53; Mo(s) 0.23 -0.08 -0.20; O(l) -0.61 3.08 0.98; O(l) -3.13 0.22 2.13; O(l) 1.27 -2.76 1.77"}}, "doubts": ["The barrier to getting through the layer from the gas has no estimate here, and may be what limits this step."], "run_times": ["a search for a fragment's layers with the learned potential PET-MAD (110 atoms): 4,876 s on 16 vCPUs (AMD EPYC).", "anneals by molecular dynamics, and relaxations with a learned potential, and not DFT (86 atoms): 76 s on one shared H100.", "relaxations with a learned potential, and not DFT (86 atoms): 1 s on one shared H100.", "rev-vdW-DF2 relaxation of a slab in our DFT code, 5 runs (86 atoms): 159 to 391 s each on 16 vCPUs (AMD EPYC, Intel Xeon).", "rev-vdW-DF2 single point on a slab in our DFT code, with a search for lower electronic states, 3 runs (86 to 92 atoms): 34 to 448 s each on 16 vCPUs (AMD EPYC).", "a search for a fragment's poses with the learned potential PET-MAD (72 atoms): 202 s on 16 vCPUs (Intel Xeon).", "a search for a step's saddles with the learned potential PET-MAD, 2 runs (72 to 92 atoms): 658 to 1,097 s each on 16 vCPUs (AMD EPYC).", "a search for a fragment's poses among spectators with the learned potential PET-MAD (92 atoms): 814 s on 16 vCPUs (AMD EPYC).", "rev-vdW-DF2 search for a saddle and its ends in our DFT code, with the learned potential PET-MAD choosing the steps (92 atoms): 1,924 s on 16 vCPUs (Intel Xeon).", "r²SCAN+rVV10 single point on a slab in our DFT code, with a search for lower electronic states, 2 runs (86 to 92 atoms): 206 to 804 s each on 16 vCPUs (AMD EPYC, Intel Xeon).", "optB88-vdW single point on a slab in our DFT code, with a search for lower electronic states, 2 runs (86 to 92 atoms): 91 to 208 s each on 16 vCPUs (AMD EPYC, Intel Xeon).", "RPBE single point on a slab in our DFT code, with a search for lower electronic states, 2 runs (86 to 92 atoms): 41 to 72 s each on 16 vCPUs (AMD EPYC).", "rev-vdW-DF2 force constants of an adsorbate by finite differences in our DFT code (92 atoms): 562 s on 16 vCPUs (AMD EPYC)."]}